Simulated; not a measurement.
{"formula": "Ba2InMoO6", "space_group": "I4/mmm", "property": "surface energy and band edges", "of": {"face": "(1 1 2)", "termination": "2 O, with Ba2InMoO2 at 1.39 Å beneath it as cut"}, "method": {"name": "r²SCAN+U (U = 2.7 eV on Mo) on a slab", "program": "dft"}, "notes": ["Those differ slightly, which adds to the error of any difference between the runs, and can by itself fail a check.", "The cut parts a slightly buckled plane of atoms, and a face that ends in the whole plane can have very different values.", "The cut breaks 24.7 Ba–O (2.92 to 2.95 Å) and 8.2 In–O (2.15 to 2.18 Å) bonds per nm², for the two new faces together.", "In the slab, the orbitals that have a U started from the crystal's own filling. The free atoms were slightly shaken. The outer ions' other fillings weren't searched, and one may lie lower.", "The slab is bare and stoichiometric. A learned potential (PET-OMat) chose its cut and starting positions, from which r²SCAN+U relaxed it.", "The remaining notes are on the crystal's structure and ground state.", "The gap in r²SCAN+U may be too narrow, but a U on Mo or W can also open a gap in a crystal that is really a metal.", "r²SCAN+U can choose the wrong magnetic order, or give one to a crystal that really has none.", "A U can give moments to a compound with one d electron that really has none, as it does the metal SrVO₃, and VO₂, whose ions really pair."], "caution": "Some of these results are doubtful; see the notes after them.", "values": {"surface_energy_J_per_m2": null, "ionisation_energy_eV": null, "electron_affinity_eV": null}, "structure": {"cell": {"a": 5.887, "c": 8.165}, "sites": [["Ba", "4d", 0, 0.5, 0.25], ["In", "2a", 0, 0, 0], ["Mo", "2b", 0, 0, 0.5], ["O", "4e", 0, 0, 0.2667], ["O", "8h", 0.2579, 0.2579, 0]], "relaxed_in": "r²SCAN+U (U = 2.7 eV on Mo)", "starting_structure": "a calculated one from the Alexandria database", "slab": {"atoms": 40, "thickness_A": 11.7, "surface_cell": {"a": 5.83, "b": 8.33, "gamma": 90.0}}}, "ground_state": {"method": "r²SCAN+U", "program": "dft", "energy_above_hull_meV_per_atom": 0, "magnetic_order": "antiferromagnetic"}, "notes_on_the_results": {"notes": ["The slab, or the cell that it's set against, may not have kept the crystal's state of spins and orbitals. So its figures are unreliable, and none is given as a value."], "on_the_method": {"known_error": "None applies, since it gives no value."}}, "run_times": {"this_property": ["The learned potential PET-OMat, first guess at the structure, which DFT may not use (20 atoms): 10 s on 4 vCPUs (AMD EPYC).", "The learned potential PET-OMat, screening and relaxations of candidate slabs, 4 runs: from 81 s (at most 96 atoms, 1 face) to 7.5 min (at most 200 atoms, 5 faces) on 16 vCPUs (AMD EPYC), summing to 15 min.", "r²SCAN+U relaxation in a fixed cell, 9 runs (spin-polarised): from 47 s (20 atoms, 48 k-points, 6 steps) to 9.1 min (100 atoms, 6 k-points, cell with vacuum, 9 steps) on 16 vCPUs (Intel Xeon), summing to 26 min.", "r²SCAN+U single point, 3 runs (20 atoms, spin-polarised): from 26 s (54 k-points) to 68 s (48 k-points) on 4 vCPUs (Intel Xeon), summing to 2.0 min.", "r²SCAN+U single point, 5 runs (cell with vacuum): from 34 s (40 atoms, 12 k-points) to 3.5 min (100 atoms, 8 k-points, spin-polarised) on 16 vCPUs (Intel Xeon), summing to 8.1 min.", "r²SCAN+U single point with band energies (100 atoms, 8 k-points, bands at 22 k-points, spin-polarised, cell with vacuum): 9.3 min on 16 vCPUs (Intel Xeon).", "r²SCAN+U single point with band energies (20 atoms, 32 k-points, bands at 1 k-point, spin-polarised): 17 s on 4 vCPUs (Intel Xeon).", "HSE06 single point (20 atoms, 32 k-points, spin-polarised): 31 s on 16 vCPUs (AMD EPYC).", "PBEsol+U single point, 2 runs (20 atoms, 8 k-points, spin-polarised): 10 to 11 s each on 4 vCPUs (AMD EPYC).", "PBEsol+U search for the lowest filling of the orbitals (20 atoms, 8 k-points, spin-polarised, light settings): 39 s on 4 vCPUs (AMD EPYC).", "HSE06 single point (20 atoms, 32 k-points, spin-polarised): 1.8 min on 16 vCPUs (AMD EPYC).", "HSE06 single point, unfinished (60 atoms, 6 k-points, spin-polarised, cell with vacuum): 20 h on 16 vCPUs (Intel Xeon).", "Together these used 336 vCPU-hours.", "These runs were for 3 cuts of its faces together."]}}